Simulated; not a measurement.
{"formula": "Y4MgAg2Zn", "space_group": "R-3m", "property": "surface energy and work function", "of": {"face": "(1 0 -1 1)", "terminations": ["Y, with Ag at 0.56 Å, Y at 1.11 Å and Zn at 1.63 Å beneath it as cut", "Mg, with Y at 0.58 Å beneath it as cut"]}, "method": {"name": "r²SCAN on a slab", "program": "dft", "known_error": "In our r²SCAN tests, work functions were 0.2 eV too low on average and up to 0.7 (37 faces of 16 crystals), and five elements' mean surface energies within 21% of measurement; compounds' are untested."}, "notes": ["The surface stress is rough: in our test on one face of a metal, it went from 0.8 to 1.9 N/m with the mesh and the thickness.", "The cut breaks 13.5 Y–Ag (3.07 to 3.29 Å), 9.0 Y–Mg (3.22 to 3.31 Å), 9.0 Y–Y (3.50 to 3.65 Å), 6.8 Mg–Ag (3.55 Å) and 4.5 Y–Zn (3.12 Å) bonds per nm², for the two new faces together.", "The slab's two sides differ, so its energy and stress are their means, and any pair of numbers is in the order of the terminations.", "The slab is bare and stoichiometric. A learned potential (PET-OMat) chose its cut and starting positions, from which r²SCAN relaxed it, with its middle held. A reconstruction may have been missed, and no other thickness was tried."], "values": {"mean_surface_energy_J_per_m2": 1.18, "work_function_eV": [3.07, 3.14], "mean_tensile_surface_stress_averaged_over_directions_N_per_m": 1.1, "outer_atoms_move_out_from_slab_middle_A": [{"Y": -0.22}, {"Mg": 0.13}]}, "structure": {"cell": {"a": 5.173, "c": 25.323}, "sites": [["Y", "6c", 0, 0, 0.1307], ["Y", "6c", 0, 0, 0.3812], ["Mg", "3a", 0, 0, 0], ["Ag", "6c", 0, 0, 0.2574], ["Zn", "3b", 0, 0, 0.5]], "relaxed_in": "r²SCAN", "starting_structure": "a calculated one from the Alexandria database", "slab": {"atoms": 24, "thickness_A": 13.2, "surface_cell": {"a": 5.17, "b": 8.95, "gamma": 106.8}}}, "ground_state": {"method": "r²SCAN", "program": "dft", "energy_above_hull_meV_per_atom": 25, "magnetic_order": "none"}, "notes_on_the_results": {"notes": ["Another cut of this face gives 1.16 J/m²."]}, "run_times": {"this_property": ["The learned potential PET-OMat, first guess at the structure, which DFT may not use (8 atoms): 9 s on 4 vCPUs (Intel Xeon).", "The learned potential PET-OMat, screening and relaxations of candidate slabs, 3 runs (at most 112 atoms): from 34 s (1 face) to 3.1 min (14 faces) on 16 vCPUs (AMD EPYC), summing to 4.5 min.", "r²SCAN relaxation in a fixed cell, 5 runs (cell with vacuum): from 10 s (16 atoms, 49 k-points, 4 steps) to 2.5 min (24 atoms, 49 k-points, 5 steps) on 16 vCPUs, summing to 7.0 min.", "r²SCAN single point, 9 runs: from 15 s (16 atoms, 121 k-points, cell with vacuum) to 2.0 min (16 atoms, 616 k-points) on 16 vCPUs, summing to 8.8 min.", "r²SCAN single point (8 atoms, 968 k-points): 2.1 min on 4 vCPUs (Intel Xeon).", "Together these used 5.6 vCPU-hours.", "These runs were for 5 cuts of its faces together."]}}